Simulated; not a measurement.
{"formula": "PdH", "space_group": "Fm-3m", "property": "the elastic constants, and the bulk, shear and Young's moduli, in a hybrid", "method": {"name": "small strains in a hybrid, starting from the crystal as relaxed in HSEsol", "program": "dft", "run_in": "HSEsol", "as_run": ["The DFT code strained the relaxed crystal in HSEsol. Its stresses are corrected for a coarse k-mesh by runs of r²SCAN. r²SCAN has next to no gap there, so that correction is rough."], "in_general": "The crystal is strained slightly along each independent direction, in the hybrid that relaxed it and its own magnetic order. Each cell's atoms are relaxed on a coarse k-mesh, and r²SCAN's change of stress on a fine one corrects for that, except in a magnetic or correlated insulator, or where a strain nearly closes r²SCAN's gap. The moduli are Hill's means at 0 K. The DFT code relaxes the crystal and each strained cell's atoms, and gives the stresses. Our own scripts combine them and fit the constants.", "caveats": ["Those differ slightly, which adds to the error of any difference between the runs, and can by itself fail a check."]}, "caution": "Some of these results are doubtful; see the notes after them.", "structure": {"cell": {"a": 4.053}, "sites": [["Pd", "4a", 0, 0, 0], ["H", "4b", 0.5, 0.5, 0.5]], "relaxed_in": "HSEsol", "starting_structure": "a measured one from the Crystallography Open Database"}, "values": {"bulk_modulus_in_GPa": 209, "shear_modulus_in_GPa": 50, "Young's_modulus_in_GPa": 139}, "notes_on_the_results": {"notes": ["The DFT code strained the relaxed crystal in HSEsol. Its stresses are corrected for a coarse k-mesh by runs of r²SCAN. r²SCAN has next to no gap there, so that correction is rough.", "Elastic constants in GPa (atoms relaxed under strains of about 2%): C₁₁ = 246, C₁₂ = 190, C₄₄ = 73.2.", "A polycrystal, by Hill's mean: bulk modulus 209 GPa, shear modulus 49.9 GPa, Young's modulus 139 GPa, Poisson's ratio 0.39.", "With 4,096 k-points on the coarse mesh in place of 2,744, the bulk and shear moduli are 209 and 50.0 GPa, and single strains' stiffnesses move by up to 1%.", "Held at the hybrid's lattice and not its own, and with its atoms relaxed, r²SCAN gives a bulk modulus of 223 GPa and a shear modulus of 48.0 GPa."], "on_the_method": {"caveats": ["With 4,096 k-points on the coarse mesh in place of 2,744, the bulk and shear moduli are 209 and 50.0 GPa, and single strains' stiffnesses move by up to 1%."]}}, "run_times": {"this_calculation": ["r²SCAN relaxation in a fixed cell for the elastic constants (2 atoms, 28×28×28 k-mesh, 1 step): 11 s on 4 vCPUs (Intel Xeon).", "r²SCAN relaxation in a fixed cell for the elastic constants, 2 runs (2 atoms, 28×28×28 k-mesh, 1 step): 7 to 11 s each on 16 vCPUs.", "HSEsol relaxation in a fixed cell for the elastic constants, 2 runs (2 atoms, 14×14×14 k-mesh, 1 step): 90 s to 1.7 min each on 16 vCPUs.", "r²SCAN single point for the elastic constants, 4 runs (2 atoms): from 3 s (14×14×14 k-mesh) to 10 s (16×16×16 k-mesh) on 4 vCPUs, summing to 20 s.", "r²SCAN single point for the elastic constants, 2 runs (2 atoms, 28×28×28 k-mesh): 8 to 27 s each on 4 vCPUs.", "HSEsol single point for the elastic constants, 2 runs (2 atoms, 16×16×16 k-mesh): 94 s to 2.6 min each on 16 vCPUs (AMD EPYC).", "Together these used 2.1 vCPU-hours."]}}